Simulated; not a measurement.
{"formula": "CsAg2TaS4", "space_group": "Ama2", "property": "refractive index and optical absorption", "method": {"name": "r²SCAN+rVV10 by independent particles, moved to HSE06's gap, without excitons, local fields, phonons or spin–orbit coupling", "program": "dft", "known_error": "In our tests on 54 crystals with direct gaps over 1.2 eV, it missed the refractive index measured below the gap by 3% on average, while Abbe numbers were about a quarter too high, and absorption near the edge was often only half the measured."}, "notes": ["The onsets share the error of HSE06's gap. In our tests on nine compounds of Cu with an early transition metal, HSE06 was usually too wide, by 0.3 eV on average, and in two such oxides of Ag it was within 0.25.", "Coordinates of k are in the reciprocal axes of the conventional cell.", "The remaining notes are on the crystal's structure and ground state.", "r²SCAN+rVV10 puts Cu's and Ag's filled d levels too high, so such a compound's gap is typically 0.6 to 1.1 eV too narrow, and can close."], "structure": {"cell": {"a": 7.829, "b": 19.277, "c": 5.968}, "sites": [["Cs", "4b", 0.25, 0.1771, 0], ["Ag", "4a", 0, 0, 0.3146], ["Ag", "4b", 0.25, 0.3863, 0.2527], ["Ta", "4b", 0.25, 0.3843, 0.752], ["S", "4b", 0.25, 0.2883, 0.5319], ["S", "4b", 0.25, 0.4848, 0.5348], ["S", "8c", 0.0073, 0.3797, 0.9726]], "relaxed_in": "r²SCAN+rVV10", "starting_structure": "a guess, made by putting other elements into another crystal's structure, and relaxing or resizing it with learned potentials"}, "values": {"refractive_index_at_long_wavelengths": 2.23, "electronic_permittivity": 4.95, "refractive_index_at_589_nm": 2.35, "refractive_index_at_589_nm_by_polarisation": {"along a": 2.3, "along b": 2.36, "along c": 2.4}, "birefringence_at_long_wavelengths": 0.086, "birefringence_at_589_nm": 0.097, "abbe_number": 12, "onset_of_direct_absorption_at_1_per_μm_eV": 3.3, "onset_above_band_gap_eV": 0.16, "onset_of_direct_absorption_at_10_per_μm_eV": 3.5, "direct_absorption_at_589_nm_per_μm": 0, "efficiency_of_an_ideal_solar_cell_0.5_μm_thick_by_direct_absorption_percent": 2.2}, "ground_state": {"method": "r²SCAN+rVV10", "program": "dft", "energy_above_hull_meV_per_atom": 0, "magnetic_order": "none"}, "notes_on_the_results": {"notes": ["Every transition is moved up by 0.68 eV, which makes the least direct gap 3.19 eV, as in HSE06. The band gap in HSE06 is 3.14 eV, and without phonons nothing is absorbed between the two.", "The transition across r²SCAN+rVV10's least direct gap, at a point near k = (0, 0, 0.46), is weak: its Kane energy 2|p|²/m is 0.01 eV, as a mean over polarisations (0.00 along a, 0.00 along b and 0.04 along c). The first transition at that point whose mean Kane energy is 1 eV or more lies 1.19 eV higher.", "The polarisations' onsets lie close together: their spread, from where one reaches 1 per μm to where all do, is 0.01 eV.", "Up to 10 eV, the mean ε₂, smoothed by 0.1 eV, has peaks of 6.3 at 4.4 eV, 5.1 at 6.2 eV and 5.0 at 9.2 eV.", "Sunlight (AM1.5G) offers 1.2 mA/cm² above the band gap of 3.14 eV, of which a film 500 nm thick on a mirror, with no reflection at its front, absorbs 0.9. With only the radiative loss of a perfect absorber with that gap, a film's efficiency would be 2.2%.", "Spin–orbit coupling, which is left out, narrows the band gap by 0.07 eV, but hardly changes the least direct one."]}, "run_times": {"this_property": ["HSE06 single point with band energies (16 atoms, 36 k-points, bands at 6 k-points): 50 s on 16 vCPUs (Intel Xeon).", "r²SCAN+rVV10 single point with independent-particle optics (16 atoms, 48 k-points, 174 bands, k·p interpolation between the k-points): 4.3 min on 4 vCPUs (Intel Xeon).", "r²SCAN+rVV10 single point with independent-particle optics (16 atoms, 48 k-points, 1 k-point for the optics, 45 empty bands): 3.0 min on 4 vCPUs (Intel Xeon).", "Together these used 43 vCPU-minutes."]}}